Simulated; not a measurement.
{"formula": "AgAlSiSe4", "space_group": "I-4", "property": "point defect", "of": {"defect": "F on Se's site"}, "method": {"name": "HSE06 supercell at one k-point, with the atoms held where r²SCAN+rVV10 left them after a search in PBEsol, and corrected for its size", "program": "VASP 6.6.1, with our DFT code for the band gap and the permittivities, and pydefect 0.10.1 for the correction"}, "notes": ["Charges from +1 to −1 were calculated, in a supercell of 56 atoms whose images lie 11.5 Å apart. There, at one mean-value k-point, away from Γ, VASP relaxed eleven defect structures with PBEsol, and then, with r²SCAN+rVV10, the best at each charge that the defect held. A relaxation stops, often at its first step in the second functional, once it is predicted to gain under 4 meV more in the first or 8 meV in the second, and that gain is counted. One that runs out of steps may have up to 50 meV left. The size correction (after Kumagai and Oba) uses a static permittivity of 8.5 to 8.7 by axis.", "Only the nearest neighbours are listed, so longer bonds may be left out.", "The remaining notes are on the crystal's structure and ground state.", "r²SCAN+rVV10 puts Cu's and Ag's filled d levels too high, so such a compound's gap is typically 0.6 to 1.1 eV too narrow, and can close."], "caution": "Some of these results are doubtful; see the notes after them.", "values": {"host_band_gap_eV": 2.94, "stable_charges": [1, 0, -1], "transition_levels": [{"charges": "+1/0", "above_valence_band_eV": 1.36, "below_conduction_band_eV": 1.57}, {"charges": "0/-1", "above_valence_band_eV": 1.37, "below_conduction_band_eV": 1.57}]}, "structure": {"cell": {"a": 5.766, "c": 10.184}, "sites": [["Ag", "2a", 0, 0, 0], ["Al", "2c", 0, 0.5, 0.25], ["Si", "2b", 0, 0, 0.5], ["Se", "8g", 0.2166, 0.2304, 0.6354]], "relaxed_in": "r²SCAN+rVV10", "starting_structure": "a guess, made by putting other elements into a structure that a learned potential had relaxed, and scaling its cell"}, "ground_state": {"method": "r²SCAN+rVV10", "program": "our DFT code", "energy_above_hull_meV_per_atom": 0, "magnetic_order": "none"}, "notes_on_the_results": {"notes": ["VASP then ran HSE06 on three of the defect's structures and on the perfect cell, with the atoms held. Those are the states that were stable in r²SCAN or might become so, and the hybrid hasn't tested any other charge. The valence-band top is the perfect cell's highest level, moved by r²SCAN's step from its k-point to the true top, and the gap of 2.9 eV is HSE06's by our DFT code.", "As the Fermi level rises through the gap, the defect's charge goes from +1 to 0, then −1. (+1/0) lies 1.36 eV above the valence-band top and 1.57 eV below the conduction-band bottom. (0/−1) lies 1.37 eV above the valence-band top and 1.57 eV below the conduction-band bottom.", "Counting from the valence-band top, the study from r²SCAN+rVV10's energies, in the same gap, has (+1/0) at 1.25 eV; (0/−1) at 1.29 eV.", "At a charge of +1, it has 1 Si at 1.83 Å and 1 Al at 1.92 Å, where Se had 1 Si at 2.29 Å, 1 Al at 2.41 Å and 1 Ag at 2.64 Å (of which 1 Ag is now 3.71 Å away), and lies 1.0 Å off the site. At a charge of 0, with one unpaired electron and 48% of the atoms' spin on one Si, it has 1 Al at 1.68 Å and 1 Ag at 2.83 Å, where Se had 1 Si at 2.29 Å, 1 Al at 2.41 Å and 1 Ag at 2.64 Å (of which 1 Si is now 2.78 Å away), and lies 0.9 Å off the site. At a charge of −1, it has 1 Al at 1.68 Å and 1 Ag at 2.57 Å, where Se had 1 Si at 2.29 Å, 1 Al at 2.41 Å and 1 Ag at 2.64 Å (of which 1 Si is now 2.95 Å away), and lies 1.0 Å off the site, and one Ag atom has moved 1.3 Å towards the defect's site.", "The charge 0 is stable by only 0.01 eV, which is within this method's error, so it may not be stable at all. HSE06 often makes so wide a gap too narrow, by a few tenths of an eV or, in the widest, by over 2 eV, so levels may lie further from one edge or both than is given, and one just inside the true gap may be missed."], "on_the_method": {"known_error": "Twenty donors' levels were 0.13 eV from measured ones on average, but the eight deeper than 0.1 eV were 0.3 off and the worst 1.2."}}, "run_times": {"this_property": ["Our DFT code, r²SCAN single point, 2 runs (7 atoms): 13 s (245 k-points) and 14 s (4×4×4 k-mesh) on 4 vCPUs (AMD EPYC).", "Our DFT code, r²SCAN single point with band energies, 2 runs (7 atoms, 4×4×4 k-mesh): 12 s (bands at 19 k-points) and 20 s (bands at 63 k-points) on 4 vCPUs (AMD EPYC).", "Our DFT code, HSE06 single point with band energies (7 atoms, 4×4×4 k-mesh, bands at 4 k-points): 25 s on 16 vCPUs (AMD EPYC).", "Our DFT code, r²SCAN single point with band energies (7 atoms, 5×5×5 k-mesh, bands at 4 k-points): 6 s on 4 vCPUs (AMD EPYC).", "Our DFT code, r²SCAN DFPT Γ-point phonons, permittivity and Born charges with their ground state (7 atoms, 5×5×5 k-mesh, further k-points of its own for the field's response): 29 s on 16 vCPUs (Intel Xeon).", "pydefect, finite-size charge corrections, 15 runs: 2 to 3 s each on 4 vCPUs, summing to 34 s.", "Its runs, timed or not, include those on the perfect crystal, and the semilocal search for the defect's structures."]}}